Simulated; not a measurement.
{"formula": "C8H6CaO5", "space_group": "P2_1/c", "property": "orbital make-up of the electronic states", "method": {"name": "r²SCAN+rVV10, with Löwdin's projections of the states", "program": "our DFT code", "known_error": "In our tests on 61 crystals, our DFT code and VASP agreed within 0.05 eV on a centre and 1 point on a share nine times in ten, but another choice of orbitals often changes a share by 10 to 60% of itself, and typically moves a centre by 0.1 eV, or by 0.3 for an early metal's d and 0.7 for a metal's p."}, "notes": ["Our DFT code projects the states on free atoms' orbitals, made orthogonal by Löwdin's method, and our own script averages over energy, so counts and shares are approximate.", "A shell's centre is the mean energy of the middle 80% of its filled states, over all its element's atoms, and its marks are the means around their 10% and 90% points. Its count includes its share of the bonds, so a formally empty shell has one too.", "What a shell has below the lowest energy that is counted, as in the 2s bands of N, O and F, is left out, so its count can be short.", "Energies are from the valence-band top, and states are counted down to −12 eV. A shell may have gaps between its marks, so its centre is a mean and needn't be a level. Weight in a distant band can pull a mark far out, and the centre too.", "The shares of the highest filled and the lowest empty state are means over any states that are degenerate with them. Those within 0.3 eV can differ, since a flatter band nearby can outweigh that state.", "The rest of the states lies in shells that aren't named, such as most elements' outer s, or in no orbital, as between the atoms. Most metals' empty p shells aren't projected on, so their neighbours' counts and shares take in part of that weight.", "The empty d shell of Ca is projected on for the shares, and not for the counts.", "The d shell of Ca is wide enough to take in part of the neighbours' states, so its weight in the filled states can be too high.", "The remaining notes are on the crystal's structure and ground state.", "The gap in r²SCAN+rVV10 is typically 20 to 30% too narrow, by our tests."], "values": {"filled_shells": {"H 1s": {"electrons_per_atom": 0.6, "centre_eV": -5.55, "lower_mark_eV": -9.1, "upper_mark_eV": -2.8}, "C 2p": {"electrons_per_atom": 2.6, "centre_eV": -4.47, "lower_mark_eV": -9.3, "upper_mark_eV": -0.6}, "O 2p": {"electrons_per_atom": 4.8, "centre_eV": -3.16, "lower_mark_eV": -7.0, "upper_mark_eV": -0.8}}, "shares_within_0.3_eV_of_the_valence_band_top_percent": {"C 2p": 61, "O 2p": 38, "the rest": 1}, "shares_within_0.3_eV_of_the_conduction_band_bottom_percent": {"C 2p": 78, "O 2p": 16, "Ca 3d": 2, "the rest": 4}, "shares_of_the_highest_filled_state_percent": {"C 2p": 63, "O 2p": 35, "the rest": 1}, "shares_of_the_lowest_empty_state_percent": {"C 2p": 78, "O 2p": 15, "Ca 3d": 3, "the rest": 5}}, "structure": {"cell": {"a": 11.066, "b": 6.631, "c": 11.756, "beta": 98.19}, "sites": [["Ca", "4e", 0.0589, 0.1179, 0.1945], ["H", "4e", 0.1607, 0.5498, 0.9126], ["H", "4e", 0.1686, 0.1854, 0.4353], ["H", "4e", 0.353, 0.0977, 0.7609], ["H", "4e", 0.4197, 0.5878, 0.4692], ["H", "4e", 0.4073, 0.2012, 0.4408], ["H", "4e", 0.4391, 0.5505, 0.7929], ["C", "4e", 0.1513, 0.6175, 0.1881], ["C", "4e", 0.1855, 0.5955, 0.5108], ["C", "4e", 0.2733, 0.6385, 0.1511], ["C", "4e", 0.292, 0.7145, 0.57], ["C", "4e", 0.3698, 0.5165, 0.1992], ["C", "4e", 0.4068, 0.6941, 0.5364], ["C", "4e", 0.4854, 0.5427, 0.1686], ["C", "4e", 0.5034, 0.6863, 0.0862], ["O", "4e", 0.085, 0.7273, 0.6889], ["O", "4e", 0.1163, 0.0512, 0.7204], ["O", "4e", 0.1148, 0.6917, 0.4365], ["O", "4e", 0.1737, 0.0869, 0.0374], ["O", "4e", 0.1755, 0.081, 0.3782]], "relaxed_in": "r²SCAN+rVV10", "starting_structure": "a measured one from the Crystallography Open Database"}, "ground_state": {"method": "r²SCAN+rVV10", "program": "our DFT code", "energy_above_hull_meV_per_atom": 144, "magnetic_order": "none"}, "run_times": {"this_property": ["Our DFT code, r²SCAN+rVV10 single point with density of states, 2 runs (80 atoms, 36 k-points, 225-point k-mesh for the density of states): 6.3 min each on 16 vCPUs (AMD EPYC).", "Of these, the runs added for the analysis of the shells (methods run: r²SCAN+rVV10) used 1.7 vCPU-hours.", "Of these, the runs added for the analysis of the band edges (methods run: r²SCAN+rVV10) used 1.7 vCPU-hours.", "A calculation may also rest on runs that weren't added for it."]}}